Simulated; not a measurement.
{"formula": "Ti2IrZn2", "space_group": "Cmmm", "property": "altermagnetism and spin splitting", "method": {"name": "r²SCAN", "program": "dft", "known_error": "Its classing of a given order agreed with a second analysis for all 137 antiferromagnets in our tests, so it is as sure as the calculated order and structure."}, "notes": ["The values leave out spin–orbit coupling.", "The remaining notes are on the crystal's structure and ground state.", "r²SCAN can give a metal moments that are too large, or that the real one lacks, and can choose the wrong order."], "structure": {"cell": {"a": 4.026, "b": 12.959, "c": 2.853}, "sites": [["Ti", "4i", 0, 0.1003, 0], ["Ir", "2c", 0.5, 0, 0.5], ["Zn", "4j", 0, 0.3, 0.5]], "relaxed_in": "r²SCAN", "starting_structure": "a calculated one from the Alexandria database"}, "values": {"is_altermagnet": false, "largest_spin_moment_within_a_sphere_μB": 0.58}, "ground_state": {"method": "r²SCAN", "program": "dft", "energy_above_hull_meV_per_atom": 80, "magnetic_order": "antiferromagnetic"}, "notes_on_the_results": {"notes": ["In the calculated order, spins are parallel out to 4.03 Å, and opposed in all of the Ti–Ti pairs at 4.37 Å and in none at 4.79 Å. The real crystal's pattern can be another.", "It isn't an altermagnet, since a translation takes one spin's atoms to the other's, which makes the two spins' bands the same at every k-point. None of the orders that were searched is one."]}}